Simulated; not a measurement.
{"formula": "BiMnPaO6", "space_group": "P312", "property": "magnetic ground state among collinear orders", "method": {"name": "r²SCAN+U (U = 1.7 eV on Mn)", "program": "dft", "known_error": "On oxides and halides with a U in our tests, it told rightly whether a magnet has a net moment or is an antiferromagnet in 158 of 184, missed measured ordered moments by 0.3 μB on average, and gave an order to 10 of 11 that really have none."}, "notes": ["The moments are spins alone, and a site's is that within a sphere whose radius is about 0.4 of its atom's shortest bond.", "The values with spin–orbit coupling rest on a further run, with no atom moved and the spins started along c. All the others leave it out.", "Few compounds of Pa have been made, so a missing competing phase is likelier than usual.", "In our tests on oxides, the gap in r²SCAN with a U missed measured ones by 0.5 eV on average, and was about as often too wide as too narrow."], "caution": "Some of these results are doubtful; see the notes after them.", "structure": {"cell": {"a": 5.382, "c": 4.759}, "sites": [["Bi", "1a", 0, 0, 0], ["Mn", "1c", "1/3", "2/3", 0], ["Pa", "1f", "2/3", "1/3", 0.5], ["O", "6l", 0.0258, 0.3891, 0.2346]], "relaxed_in": "r²SCAN+U (U = 1.7 eV on Mn)", "starting_structure": "a calculated one from the Alexandria database"}, "values": {"magnetic_order": "antiferromagnetic", "kind_of_order_is_decided_in_this_method": true, "net_moment_μB_per_formula_unit": 0.0, "site_moments_μB": {"Mn": [2.62, -2.62]}, "with_spin_orbit": {"sizes_of_spin_moments_μB": {"Mn": 2.62}}, "without_it_on_the_same_k_points": {"sizes_of_spin_moments_μB": {"Mn": 2.62}}, "list_of_orders": [{"order": "the ground state's order (spins opposed in all of the Mn–Mn pairs at 4.76 Å and 2/3 at 5.38 Å)", "energy_meV_per_magnetic_atom": -3.0}, {"order": "spins opposed in all of the Mn–Mn pairs at 4.76 Å and none at 5.38 Å", "energy_meV_per_magnetic_atom": -2.8}, {"order": "spins opposed in half of the Mn–Mn pairs at 4.76 Å and 2/3 at 5.38 Å", "energy_meV_per_magnetic_atom": -2.7}, {"order": "spins opposed in none of the Mn–Mn pairs at 4.76 Å and 2/3 at 5.38 Å", "energy_meV_per_magnetic_atom": -2.2}, {"order": "parallel spins", "energy_meV_per_magnetic_atom": 0}]}, "ground_state": {"method": "r²SCAN+U", "program": "dft", "energy_above_hull_meV_per_atom": 195}, "notes_on_the_results": {"notes": ["By their coarse meshes of k-points, the list's energies can be several meV off.", "Spins are opposed in all of the Mn–Mn pairs at 4.76 Å and in 2/3 at 5.38 Å. The spins form alternating (101) layers, 3.3 Å apart.", "This is the lowest state found from six collinear starts. The list's distances and energies, per Mn, are from rougher runs with fewer k-points, on the structure relaxed from parallel spins. With the full k-points, and relaxed only where that promised a gain, this state lies 3.0 meV per Mn below parallel spins. Relaxing this order promised next to no gain, so its structure is the one to which the parallel start relaxed. The list leaves out the state without moments, which lies at +2725."]}}